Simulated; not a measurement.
{"formula": "TaVO5", "space_group": "P4/n", "property": "band gap under pressure", "method": {"name": "r²SCAN, from cells of slightly less and more volume with the shape and atoms relaxed, at 0 K", "program": "dft", "known_error": "In our tests of r²SCAN on nine mostly stiff crystals without moments, the gap's dE/d ln V was on average 1.0 eV from the measured one and its dE/dP 7 meV per GPa, though a soft crystal's error per GPa can be many times that."}, "notes": ["The slopes leave out spin–orbit coupling, which can change them.", "The remaining notes are on the crystal's structure and ground state.", "In our tests on thirteen oxides of pentavalent V, the gap in r²SCAN was from 13% narrower than the measured one to 30% wider, and more often wider."], "values": {"gap_slope_with_pressure_meV_per_GPa": null, "gap_slope_with_log_volume_eV": null, "least_direct_gap_slope_with_log_volume_eV": null, "hydrostatic_bulk_modulus_GPa": null}, "structure": {"origin_choice": 2, "cell": {"a": 6.749, "c": 3.989}, "sites": [["Ta", "2c", 0.25, 0.25, 0.2886], ["V", "2a", 0.25, 0.75, 0], ["O", "2c", 0.25, 0.25, 0.7442], ["O", "8g", 0.0417, 0.719, 0.7636]], "relaxed_in": "r²SCAN", "starting_structure": "a calculated one from the Open Quantum Materials Database"}, "ground_state": {"method": "r²SCAN", "program": "dft", "energy_above_hull_meV_per_atom": 26, "band_gap_eV": 2.3, "band_gap_with_spin_orbit_eV": 2.3, "magnetic_order": "none"}, "notes_on_the_results": {"notes": ["Under pressure the structure rearranges, with atoms moving by up to 0.13 Å, so the numbers that follow may be far off, and don't count as results. With 2% less and more volume (steps of 0.02 in ln V), and the shape and atoms relaxed, the pressure changes by +1.10 and −0.97 GPa, which is a bulk modulus of 51.8 GPa. Each 1% of volume changes a by 0.39% and c by 0.22%. The r²SCAN gap changes by +59 meV when squeezed and by −62 meV when stretched, so dE/d ln V is −3.03 eV and dE/dP is 58.5 meV per GPa. The least direct gap changes by +65 meV when squeezed and by −100 meV when stretched. Those make no single slope. The squeezed side alone gives a dE/d ln V of −3.27 eV and the stretched side −4.98, and neither counts as a result.", "The remaining notes are on the crystal's structure and ground state.", "The crystal lies 26 meV per atom above another structure of this formula, a measured one (COD 1001386) in space group Pnma."]}, "run_times": {"this_property": ["r²SCAN relaxation in a fixed cell, 7 runs (14 atoms, 192 k-points): from 6 s (1 step) to 16 s (5 steps) on 16 vCPUs (AMD EPYC), summing to 87 s.", "r²SCAN single point with band energies, 3 runs (14 atoms, 48 k-points, bands at 38 k-points): 10 to 12 s each on 4 vCPUs (AMD EPYC), summing to 32 s.", "Together these used 25 vCPU-minutes."]}}